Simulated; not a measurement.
{"property": "adsorption energy", "adsorbate": "H", "adsorbate_name": "hydrogen atom", "adsorbate_formula": "H", "surface": "Ir(111), with a quarter layer of O in fcc hollows (2×2)", "series": ["Adsorption of single atoms on Ir(111), with a quarter layer of O in fcc hollows (2×2), changing the element", "Adsorption of H on metals with adsorbed O, changing the metal, with its usual cover of O"], "definition": "The energy of the slab with one adsorbate, less those of the relaxed clean slab and the free adsorbate, so that a negative one means binding. It has no zero-point, thermal or spin–orbit term.", "method": "Plane-wave PAW DFT, with a dipole correction and Gaussian smearing of 0.2 eV, extrapolated to none. r²SCAN+rVV10 relaxed the slabs at a cutoff of 570 eV with a shifted 2×2 mesh, and their energies are single points with a shifted 3×3 mesh. rev-vdW-DF2, vdW-DF2 and RPBE each relaxed the lowest structure and its references again, with no search of its own (so a looser form may be lower in it) and with the slab scaled to its own lattice, at 510 eV (570 for vdW-DF2). The free adsorbate is in a box, at Γ with 0.01 eV of smearing. The DFT code's cutoffs are the middle of a smooth edge, and its single points have its search for lower electronic states. The slab's runs have no spin, and that with the adsorbate was tested for a magnetic state.", "slab": "The slab was cut from the bulk crystal, with 4 atomic layers. The lowest 2 are held at the bulk's places. Its cell has 64 Ir and 4 O, and one adsorbate on one side, which is 0.98 per nm².", "search": "The learned potential PET-MAD with D3 and another learned potential proposed poses from 128 starts and 8 further moves. DFT took a few steps in 10 trials, and went on to relax 2. The search didn't look for reactions with the surface or for sites beneath it, which may lie lower. Starts were put in contact, so a barrier may lie between the gas and a structure here.", "known_errors": "This sort of face wasn't checked against measurements. On others r²SCAN+rVV10 mostly bound small adsorbates too strongly, with mean errors of 23% for atoms, radicals and CO on bare metals, 31% for other molecules there and 41% on bare conducting compounds. Against the RPA on its own structures, on Cu, Ru, Mo and TiN, r²SCAN+rVV10 bound molecules more strongly by 0.42 eV on average (44%, in 38 cases), and atoms and radicals by 0.45 eV (12%, in 17). rev-vdW-DF2 did so by 21% and 13%. In 70 random cases, two searches that were at least as thorough as this one differed by over 0.05 eV in five (by up to 1.2 eV, or about 50%), and in a sixth only one of them found a minimum with the molecule whole. So a lower structure is missed in a few per cent or more. In 25 cases, 1.3 to 2 times the area moved the energy by 0.02 eV on average (1%), and 0.19 at most. On ten metallic faces two more held layers moved CO's and O's energies by 0.06 eV on average (2%), and by 0.13 at most. ", "adsorption_energy_eV": {"r²SCAN+rVV10": -2.93, "rev-vdW-DF2": -2.92, "vdW-DF2": -2.73, "RPBE": -2.64}, "agreement": "The 4 functionals agree on the sign. They span 0.29 eV, or 10% of r²SCAN+rVV10's value.", "the_same_from_half_of_H2_eV": {"r²SCAN+rVV10": -0.6, "rev-vdW-DF2": -0.49, "vdW-DF2": -0.28, "RPBE": -0.35}, "in_r²SCAN+rVV10": {"geometry": {"about": "A bond here is a distance within 0.4 Å of the sum of two covalent radii, or 0.3 Å with H.", "binding": "It is bonded to 1 Ir of the surface.", "bonds_to_the_surface": {"adsorbate H to surface Ir": {"ang": [1.58], "bond_index_ICOBI": [0.63]}}, "height_of_its_lowest_H_over_the_outermost_O_ang": 0.38, "largest_move_in_the_slab_but_for_H_ang": {"Ir": 0.06}, "shortest_distance_to_its_periodic_images_ang": 10.84}, "parts_of_the_energy_eV": {"straining_the_slab": 0.03, "joining_the_two_in_those_shapes": -2.96}, "rVV10's_term_within_the_whole_eV": -0.04, "bader_charges_e": {"net_on_the_adsorbate's_atoms": -0.06, "at_its_closest_bonds_before_and_after": {"surface Ir": [-0.06, -0.01]}}, "work_function_clean_and_covered_eV": [5.76, 5.8], "d_band_centre_of_the_clean_site_from_the_fermi_level_eV": {"Ir": -2.27}, "moments_muB": {"free_adsorbate": 1.0, "clean_slab": 0.0, "slab_with_the_adsorbate": 0.0, "of_which_on_the_adsorbate_by_hirshfeld": 0.0}, "vibrations": {"about": "Harmonic and unscaled. The slab is fixed. Modes against the surface are rough, and those under 100 cm⁻¹ aren't listed.", "adsorbed_per_cm": [2198, 484, 481], "change_of_zero_point_energy_on_adsorption_eV": 0.2}, "other_relaxed_structures": [{"binding": "It is bonded to 3 Ir of the surface, in a hollow with no atom of the next layer beneath it.", "closest_bonds": ["adsorbate H to surface Ir, 1.84 Å", "adsorbate H to surface Ir (which had 1 O among its neighbours), 1.90 Å"], "energy_from_the_same_zero_eV": -2.65}], "structure": {"about": "In Å, from the slab's nearest atom, with z along the outward normal.", "cell_ang": [[10.844, 0.0, 0.0], [-5.422, 9.391, 0.0], [0.0, 0.0, 25.0]], "adsorbate": ["H -0.02 0.01 1.59"], "nearest_atoms_of_the_slab": ["Ir 0.00 0.00 0.00", "Ir -1.30 2.39 0.01", "Ir -2.72 -0.07 0.01", "Ir 1.29 2.39 0.01", "Ir -1.43 -2.32 0.01", "O -2.72 1.57 1.20", "Ir 2.72 -0.07 0.01", "Ir 1.42 -2.32 0.01", "O 2.71 1.57 1.20", "O -0.01 -3.13 1.20"]}}, "as_the_other_functionals_relaxed_it": {"rev-vdW-DF2": {"lattice_longer_by_percent": 0.6, "bond_from_its_H_to_Ir_ang": 1.6}, "vdW-DF2": {"lattice_longer_by_percent": 4.0, "bond_from_its_H_to_Ir_ang": 1.61}, "RPBE": {"lattice_longer_by_percent": 1.4, "bond_from_its_H_to_Ir_ang": 1.6}}, "orbital_levels_from_the_vacuum_eV": {"about": "An empty level within 1.2 eV of the vacuum is left out.", "r²SCAN+rVV10": {"free_adsorbate": {"highest_filled": -7.98}}}, "runs_below": "They are those on the slab with its adsorbate, and any that ran out of memory. The references' had like inputs, and are left out with their warnings. The first steps were stopped after six on purpose, which the DFT code can call a failure.", "run_times": ["relaxations with a learned potential, and not DFT (69 atoms): 5 s on one shared H100.", "search for poses with the learned potential PET-MAD-S 1.6.0 and D3 (69 atoms): 413 s on 16 vCPUs (AMD EPYC).", "r²SCAN+rVV10 first steps from several poses in the DFT code, 3 runs (69 atoms): 348 to 1,085 s each on 8 vCPUs (AMD EPYC).", "r²SCAN+rVV10 forces at displaced structures, for vibrations, in the DFT code (69 atoms): 685 s on 8 vCPUs (AMD EPYC).", "r²SCAN+rVV10 single point (69 atoms): 995 s on 16 vCPUs (AMD EPYC).", "r²SCAN+rVV10 single point (69 atoms): 429 s on 8 vCPUs (AMD EPYC).", "rev-vdW-DF2 relaxation (69 atoms): 138 s on 8 vCPUs (AMD EPYC).", "rev-vdW-DF2 single point (69 atoms): 133 s on 8 vCPUs (AMD EPYC).", "vdW-DF2 relaxation (69 atoms): 198 s on 8 vCPUs (AMD EPYC).", "vdW-DF2 single point (69 atoms): 141 s on 8 vCPUs (AMD EPYC).", "RPBE relaxation (69 atoms): 84 s on 8 vCPUs (Intel Xeon).", "RPBE single point (69 atoms): 129 s on 8 vCPUs (AMD EPYC)."]}